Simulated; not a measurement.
{"material": "β-Al₀.₇₅In₀.₅Ga₀.₇₅O₃/β-Al₁.₂₅In₀.₅Ga₀.₂₅O₃ on β-Al₁.₂₅In₀.₅Ga₀.₂₅O₃(−201)", "family": "junctions of β-Ga₂O₃'s alloys", "design": {"substrate": "beta-Al1.25In0.5Ga0.25O3", "face": "-201", "first": "beta-Al0.75In0.5Ga0.75O3", "second": "beta-Al1.25In0.5Ga0.25O3"}, "junction": "β-Al₀.₇₅In₀.₅Ga₀.₇₅O₃/β-Al₁.₂₅In₀.₅Ga₀.₂₅O₃ on β-Al₁.₂₅In₀.₅Ga₀.₂₅O₃(−201)", "structure": "β-gallia", "substrate": "β-Al₁.₂₅In₀.₅Ga₀.₂₅O₃", "face": "(−201)", "method": {"program": "dft", "version": "0.2.0 for most permittivities and relaxations of superlattices", "settings": "PAW at 520 eV. Each layer is relaxed in r²SCAN as a strained bulk crystal. Its band edges are those of a dielectric-dependent hybrid, which is PBE0 with its share of exact exchange set once to the inverse of the layer's electronic permittivity in r²SCAN. r²SCAN adds the shifts from a finer k-mesh and from spin–orbit coupling. The potentials at the atoms of an r²SCAN superlattice line up the two layers, whose middles are held while the interfaces relax, and the barriers are the mean of its two interfaces'."}, "check_against_measurements": {"summary": "The barrier for electrons was compared with 10 measured junctions of β-(Al,Ga)₂O₃ on β-Ga₂O₃ (Bhuiyan et al., 2020, 2021 and 2023; Wakabayashi et al., 2018), each a valence offset from photoemission plus measured gaps, with up to 52% Al, which was rounded to eighths. Its mean error was 0.07 eV in a value and 0.12 eV in a change between two junctions, but nine of the ten come from one laboratory and are uncertain by 0.15 to 0.2 eV, and four are on (100), which isn't offered here since its calculated value depends by up to 0.2 eV on where the alloy's cell is cut. The barrier for holes, on which the type of alignment rests, failed its check, and the face's effect, alloys with In or more Al, other substrates and the gaps are unchecked.", "properties": {"barrier for electrons": {"bar": "met", "least_change_taken_as_resolved": "0.2 eV"}}, "failed": {"barrier for holes": "an error in a change of 0.133 eV, against a bar of 0.06 and 0.125 for predicting no change"}}, "warnings": "An alloy is one small ordered cell, the interfaces are undoped, and the atoms don't vibrate. Whether a layer could be grown, or would relax its strain, separate or take another structure, is untested.", "definitions": "The barrier for electrons is the second layer's conduction edge less the first's, and that for holes is the first's valence edge less the second's. Of the four methods, the last is the result, and the only one that the check against measurements speaks of. The substrate only sets the lattice in the plane. Strain is positive under tension, against a lattice that in an alloy is interpolated linearly between calculated ones.", "barriers_from_the_first_layer_into_the_second_eV": {"r²SCAN": {"electrons": 0.367, "holes": 0.064}, "HSE06": {"electrons": 0.341, "holes": 0.076}, "dielectric-dependent hybrid": {"electrons": 0.405, "holes": 0.199}, "that hybrid with spin–orbit coupling": {"electrons": 0.405, "holes": 0.199}}, "calculated_alignment": "straddling (type I)", "layers": [{"material": "β-Al₀.₇₅In₀.₅Ga₀.₇₅O₃", "is_an_ordered_model_of_an_alloy": true, "strains_along_the_cell_vectors_in_the_plane_percent": [-0.92, -1.04], "principal_strains_in_the_plane_percent": [-1.04, -0.92], "strain_along_the_growth_percent": 1.09, "mean_bonds_A": {"In–O": 2.133, "Al–O": 1.968, "Al–O in tetrahedra": 1.799, "Ga–O in tetrahedra": 1.837}, "electronic_permittivity_r2scan": 3.53, "share_of_exact_exchange": 0.283, "orbitals_of_the_edges_r2scan": {"valence": {"O 2p": 0.971, "Al 3p": 0.011}, "conduction": {"O 2s": 0.272, "O 2p": 0.111, "In 5s": 0.233, "In 5p": 0.017, "Al 3s": 0.09, "Al 3p": 0.005, "Ga 4s": 0.265, "Ga 4p": 0.006}}, "gap_eV": {"r²SCAN": 2.837, "HSE06": 3.923, "dielectric-dependent hybrid": 4.984, "that hybrid with spin–orbit coupling": 4.985}, "structure_before_relaxing_A": {"symbols": ["O", "O", "O", "O", "O", "O", "O", "O", "O", "O", "O", "O", "In", "Al", "In", "Al", "Al", "Ga", "Ga", "Ga"], "cell": [[14.910985, 0.0, 0.0], [0.0, 3.052, 0.0], [3.476316, 0.0, 4.739254]], "positions": [[3.333961, 0.0, 1.028418], [10.789453, 1.526, 1.028418], [13.215462, 0.0, 1.042636], [5.759969, 1.526, 1.042636], [8.317072, 0.0, 1.255902], [15.772565, 1.526, 1.255902], [10.070229, 0.0, 3.483352], [2.614736, 1.526, 3.483352], [5.171839, 0.0, 3.696618], [12.627331, 1.526, 3.696618], [15.05334, 0.0, 3.710836], [7.597847, 1.526, 3.710836], [5.090593, 0.0, 0.028436], [12.546085, 1.526, 0.028436], [13.296708, 0.0, 4.710818], [5.841216, 1.526, 4.710818], [14.907378, 0.0, 1.824613], [7.451885, 1.526, 1.824613], [3.479923, 0.0, 2.914641], [10.935415, 1.526, 2.914641]]}, "structure_after_relaxing_A": {"symbols": ["O", "O", "O", "O", "O", "O", "O", "O", "O", "O", "O", "O", "In", "Al", "In", "Al", "Al", "Ga", "Ga", "Ga"], "cell": [[14.910985, 0.0, 0.0], [0.0, 3.052, 0.0], [3.464952, 0.0, 4.76258]], "positions": [[3.119318, 0.0, 1.086466], [11.050157, 1.526, 0.998876], [13.386915, -0.0, 0.926284], [5.700398, 1.526, 1.235338], [8.233866, 0.0, 1.336846], [15.703337, 1.526, 1.286381], [10.131423, -0.0, 3.398969], [2.620566, 1.526, 3.510954], [5.043574, 0.0, 3.873285], [12.656225, 1.526, 3.533772], [15.236393, -0.0, 3.625418], [7.340962, 1.526, 3.754642], [5.014669, -0.0, 0.005318], [12.721416, 1.526, -0.023005], [13.371849, 0.0, 4.734436], [5.655216, 1.526, 4.830654], [14.95289, -0.0, 1.815843], [7.36965, 1.526, 1.910507], [3.448887, 0.0, 2.941459], [11.001655, 1.526, 2.843355]]}}, {"material": "β-Al₁.₂₅In₀.₅Ga₀.₂₅O₃", "is_an_ordered_model_of_an_alloy": true, "strains_along_the_cell_vectors_in_the_plane_percent": [0.0, 0.0], "principal_strains_in_the_plane_percent": [-0.0, 0.0], "strain_along_the_growth_percent": 0.26, "mean_bonds_A": {"In–O": 2.137, "Al–O": 1.973, "Al–O in tetrahedra": 1.783, "Ga–O in tetrahedra": 1.824}, "electronic_permittivity_r2scan": 3.32, "share_of_exact_exchange": 0.301, "orbitals_of_the_edges_r2scan": {"valence": {"O 2p": 0.969, "Al 3p": 0.019}, "conduction": {"O 2s": 0.272, "O 2p": 0.116, "In 5s": 0.269, "In 5p": 0.021, "Al 3s": 0.171, "Al 3p": 0.009, "Ga 4s": 0.141}}, "gap_eV": {"r²SCAN": 3.268, "HSE06": 4.34, "dielectric-dependent hybrid": 5.588, "that hybrid with spin–orbit coupling": 5.589}, "structure_before_relaxing_A": {"symbols": ["O", "O", "O", "O", "O", "O", "O", "O", "O", "O", "O", "O", "In", "Al", "In", "Al", "Al", "Al", "Al", "Ga"], "cell": [[14.910985, 0.0, 0.0], [0.0, 3.052, 0.0], [3.428027, 0.0, 4.673569]], "positions": [[3.323482, 0.0, 1.014165], [10.778975, 1.526, 1.014165], [13.204838, 0.0, 1.028185], [5.749346, 1.526, 1.028185], [8.304276, 0.0, 1.238496], [15.759768, 1.526, 1.238496], [10.034736, 0.0, 3.435073], [2.579244, 1.526, 3.435073], [5.134173, 0.0, 3.645384], [12.589666, 1.526, 3.645384], [15.015529, 0.0, 3.659405], [7.560037, 1.526, 3.659405], [5.090303, 0.0, 0.028041], [12.545796, 1.526, 0.028041], [13.248709, 0.0, 4.645528], [5.793216, 1.526, 4.645528], [14.888787, 0.0, 1.799324], [7.433294, 1.526, 1.799324], [3.450225, 0.0, 2.874245], [10.905718, 1.526, 2.874245]]}, "structure_after_relaxing_A": {"symbols": ["O", "O", "O", "O", "O", "O", "O", "O", "O", "O", "O", "O", "In", "Al", "In", "Al", "Al", "Al", "Al", "Ga"], "cell": [[14.910985, 0.0, 0.0], [0.0, 3.052, 0.0], [3.456856, 0.0, 4.685647]], "positions": [[3.126755, 0.0, 1.108468], [11.070733, 1.526, 1.001926], [13.401462, -0.0, 0.90002], [5.794577, 1.526, 1.159229], [8.168546, 0.0, 1.376887], [15.710228, 1.526, 1.257693], [10.119675, -0.0, 3.342944], [2.660441, 1.526, 3.415926], [4.964763, 0.0, 3.773233], [12.658257, 1.526, 3.522263], [15.244, -0.0, 3.572921], [7.301443, 1.526, 3.64261], [4.990785, -0.0, 0.010569], [12.734263, 1.526, -0.047957], [13.363039, 0.0, 4.719857], [5.632019, 1.526, 4.708477], [14.962989, -0.0, 1.774624], [7.370699, 1.526, 1.864458], [3.399524, 0.0, 2.909567], [11.004213, 1.526, 2.842759]]}}], "superlattice": {"thicknesses_A": {"β-Al₀.₇₅In₀.₅Ga₀.₇₅O₃": 14.3, "β-Al₁.₂₅In₀.₅Ga₀.₂₅O₃": 14.1}, "atoms_held": [1, 4, 7, 10, 13, 16, 19, 22, 25, 28, 31, 34, 37, 40, 43, 46, 49, 52, 55, 58, 61, 64, 67, 70, 73, 76, 79, 82, 85, 88, 91, 94, 97, 100, 103, 106, 109, 112, 115, 118], "structure_before_relaxing_A": {"symbols": ["O", "O", "O", "O", "O", "O", "O", "O", "O", "O", "O", "O", "O", "O", "O", "O", "O", "O", "O", "O", "O", "O", "O", "O", "O", "O", "O", "O", "O", "O", "O", "O", "O", "O", "O", "O", "In", "In", "In", "Al", "Al", "Al", "In", "In", "In", "Al", "Al", "Al", "Al", "Al", "Al", "Ga", "Ga", "Ga", "Ga", "Ga", "Ga", "Ga", "Ga", "Ga", "O", "O", "O", "O", "O", "O", "O", "O", "O", "O", "O", "O", "O", "O", "O", "O", "O", "O", "O", "O", "O", "O", "O", "O", "O", "O", "O", "O", "O", "O", "O", "O", "O", "O", "O", "O", "In", "In", "In", "Al", "Al", "Al", "In", "In", "In", "Al", "Al", "Al", "Al", "Al", "Al", "Al", "Al", "Al", "Al", "Al", "Al", "Ga", "Ga", "Ga"], "cell": [[14.910985, 0.0, 0.0], [0.0, 3.052, 0.0], [5.854439, 0.0, 28.344681]], "positions": [[3.119318, 0.0, 1.086466], [6.58427, 0.0, 5.849046], [10.049222, 0.0, 10.611626], [11.050157, 1.526, 0.998876], [14.515109, 1.526, 5.761456], [3.069076, 1.526, 10.524036], [13.386915, 0.0, 0.926284], [1.940882, 0.0, 5.688864], [5.405834, 0.0, 10.451444], [5.700398, 1.526, 1.235338], [9.16535, 1.526, 5.997918], [12.630302, 1.526, 10.760498], [8.233866, 0.0, 1.336846], [11.698818, 0.0, 6.099426], [15.16377, 0.0, 10.862006], [0.792352, 1.526, 1.286381], [4.257304, 1.526, 6.048961], [7.722256, 1.526, 10.811541], [10.131423, 0.0, 3.398969], [13.596375, 0.0, 8.161549], [17.061327, 0.0, 12.924129], [2.620566, 1.526, 3.510954], [6.085518, 1.526, 8.273534], [9.55047, 1.526, 13.036114], [5.043574, 0.0, 3.873285], [8.508526, 0.0, 8.635865], [11.973478, 0.0, 13.398445], [12.656225, 1.526, 3.533772], [16.121177, 1.526, 8.296352], [4.675144, 1.526, 13.058932], [15.236393, 0.0, 3.625418], [3.79036, 0.0, 8.387998], [7.255312, 0.0, 13.150578], [7.340962, 1.526, 3.754642], [10.805914, 1.526, 8.517222], [14.270866, 1.526, 13.279802], [5.014669, 0.0, 0.005318], [8.479621, 0.0, 4.767898], [11.944573, 0.0, 9.530478], [18.575855, 1.526, 28.321676], [1.275383, 1.526, 4.739575], [4.740335, 1.526, 9.502155], [13.371849, 0.0, 4.734436], [16.836801, 0.0, 9.497016], [5.390768, 0.0, 14.259596], [5.655216, 1.526, 4.830654], [9.120168, 1.526, 9.593234], [12.58512, 1.526, 14.355814], [14.95289, 0.0, 1.815843], [3.506857, 0.0, 6.578423], [6.971809, 0.0, 11.341003], [7.36965, 1.526, 1.910507], [10.834602, 1.526, 6.673087], [14.299554, 1.526, 11.435667], [3.448887, 0.0, 2.941459], [6.913839, 0.0, 7.704039], [10.378791, 0.0, 12.466619], [11.001655, 1.526, 2.843355], [14.466607, 1.526, 7.605935], [3.020574, 1.526, 12.368515], [13.521611, 0.0, 15.396208], [16.978467, 0.0, 20.081855], [5.524338, 0.0, 24.767502], [6.554604, 1.526, 15.289666], [10.01146, 1.526, 19.975313], [13.468316, 1.526, 24.66096], [8.885333, 0.0, 15.18776], [12.342189, 0.0, 19.873407], [15.799045, 0.0, 24.559054], [16.189433, 1.526, 15.446969], [4.735304, 1.526, 20.132616], [8.19216, 1.526, 24.818263], [3.652417, 0.0, 15.664627], [7.109273, 0.0, 20.350274], [10.566129, 0.0, 25.035921], [11.194099, 1.526, 15.545433], [14.650955, 1.526, 20.23108], [18.107811, 1.526, 24.916727], [5.603546, 0.0, 17.630684], [9.060402, 0.0, 22.316331], [12.517258, 0.0, 27.001978], [13.055297, 1.526, 17.703666], [16.512153, 1.526, 22.389313], [19.969009, 1.526, 27.07496], [15.359619, 0.0, 18.060973], [18.816475, 0.0, 22.74662], [7.362346, 0.0, 27.432267], [8.142128, 1.526, 17.810003], [11.598984, 1.526, 22.49565], [15.05584, 1.526, 27.181297], [10.727871, 0.0, 17.860661], [14.184727, 0.0, 22.546308], [17.641583, 0.0, 27.231955], [17.696299, 1.526, 17.93035], [6.24217, 1.526, 22.615997], [9.699026, 1.526, 27.301644], [15.385641, 0.0, 14.298309], [3.931512, 0.0, 18.983956], [7.388368, 0.0, 23.669603], [8.218134, 1.526, 14.239783], [11.67499, 1.526, 18.92543], [15.131846, 1.526, 23.611077], [8.84691, 0.0, 19.007597], [12.303766, 0.0, 23.693244], [9.906183, 0.0, 0.03421], [16.026875, 1.526, 18.996217], [19.483731, 1.526, 23.681864], [2.175163, 1.526, 0.02283], [10.44686, 0.0, 16.062364], [13.903716, 0.0, 20.748011], [17.360572, 0.0, 25.433658], [17.765555, 1.526, 16.152198], [6.311426, 1.526, 20.837845], [9.768282, 1.526, 25.523492], [13.79438, 0.0, 17.197307], [17.251236, 0.0, 21.882954], [5.797107, 0.0, 26.568601], [6.488084, 1.526, 17.130499], [9.94494, 1.526, 21.816146], [13.401796, 1.526, 26.501793]]}, "structure_after_relaxing_A": {"symbols": ["O", "O", "O", "O", "O", "O", "O", "O", "O", "O", "O", "O", "O", "O", "O", "O", "O", "O", "O", "O", "O", "O", "O", "O", "O", "O", "O", "O", "O", "O", "O", "O", "O", "O", "O", "O", "In", "In", "In", "Al", "Al", "Al", "In", "In", "In", "Al", "Al", "Al", "Al", "Al", "Al", "Ga", "Ga", "Ga", "Ga", "Ga", "Ga", "Ga", "Ga", "Ga", "O", "O", "O", "O", "O", "O", "O", "O", "O", "O", "O", "O", "O", "O", "O", "O", "O", "O", "O", "O", "O", "O", "O", "O", "O", "O", "O", "O", "O", "O", "O", "O", "O", "O", "O", "O", "In", "In", "In", "Al", "Al", "Al", "In", "In", "In", "Al", "Al", "Al", "Al", "Al", "Al", "Al", "Al", "Al", "Al", "Al", "Al", "Ga", "Ga", "Ga"], "cell": [[14.910985, 0.0, 0.0], [0.0, 3.052, 0.0], [5.854439, 0.0, 28.344681]], "positions": [[3.095266, 0.0, 1.060301], [6.58427, 0.0, 5.849046], [10.051501, -0.0, 10.611378], [11.079909, 1.526, 1.025406], [14.515109, 1.526, 5.761456], [3.069378, 1.526, 10.51782], [13.415427, 0.0, 0.92452], [1.940882, 0.0, 5.688864], [5.401885, -0.0, 10.450903], [5.678297, 1.526, 1.214741], [9.16535, 1.526, 5.997918], [12.628957, 1.526, 10.769122], [8.22433, 0.0, 1.347864], [11.698818, 0.0, 6.099426], [15.152754, -0.0, 10.856582], [0.798905, 1.526, 1.291199], [4.257304, 1.526, 6.048961], [7.720001, 1.526, 10.806545], [10.135698, 0.0, 3.406786], [13.596375, 0.0, 8.161549], [17.041021, 0.0, 12.896341], [2.620239, 1.526, 3.502711], [6.085518, 1.526, 8.273534], [9.552934, 1.526, 13.024582], [5.037489, 0.0, 3.864361], [8.508526, 0.0, 8.635865], [11.991143, 0.0, 13.400792], [12.668573, 1.526, 3.54024], [16.121177, 1.526, 8.296352], [4.644942, 1.526, 13.079339], [15.242248, 0.0, 3.631749], [3.79036, 0.0, 8.387998], [7.238336, 0.0, 13.140377], [7.33529, 1.526, 3.752583], [10.805914, 1.526, 8.517222], [14.279282, 1.526, 13.297583], [4.972143, 0.0, -0.014024], [8.479621, 0.0, 4.767898], [11.946934, -0.0, 9.535268], [18.607881, 1.526, 28.326166], [1.275383, 1.526, 4.739575], [4.737499, 1.526, 9.49961], [13.376505, 0.0, 4.742561], [16.836801, 0.0, 9.497016], [5.36246, 0.0, 14.270929], [5.650647, 1.526, 4.826031], [9.120168, 1.526, 9.593234], [12.609268, 1.526, 14.355747], [14.971518, 0.0, 1.825129], [3.506857, 0.0, 6.578423], [6.968861, -0.0, 11.333591], [7.343418, 1.526, 1.906668], [10.834602, 1.526, 6.673087], [14.299801, 1.526, 11.449681], [3.443158, 0.0, 2.921409], [6.913839, 0.0, 7.704039], [10.392616, 0.0, 12.467331], [11.010924, 1.526, 2.866819], [14.466607, 1.526, 7.605935], [3.001891, 1.526, 12.36181], [13.543103, -0.0, 15.420927], [16.978467, 0.0, 20.081855], [5.521992, -0.0, 24.768323], [6.523407, 1.526, 15.263731], [10.01146, 1.526, 19.975313], [13.466067, 1.526, 24.66856], [8.855304, -0.0, 15.188281], [12.342189, 0.0, 19.873407], [15.801418, 0.0, 24.560013], [16.212154, 1.526, 15.466391], [4.735304, 1.526, 20.132616], [8.195796, 1.526, 24.808403], [3.665274, -0.0, 15.659924], [7.109273, 0.0, 20.350274], [10.574972, 0.0, 25.038909], [11.185707, 1.526, 15.539793], [14.650955, 1.526, 20.23108], [18.108966, 1.526, 24.921134], [5.603851, 0.0, 17.627619], [9.060402, 0.0, 22.316331], [12.535631, 0.0, 27.032342], [13.057058, 1.526, 17.712403], [16.512153, 1.526, 22.389313], [19.965395, 1.526, 27.084224], [15.365855, -0.0, 18.069193], [18.816475, 0.0, 22.74662], [7.346301, -0.0, 27.430105], [8.13291, 1.526, 17.80174], [11.598984, 1.526, 22.49565], [15.083617, 1.526, 27.163133], [10.723037, 0.0, 17.854605], [14.184727, 0.0, 22.546308], [17.657275, -0.0, 27.242328], [17.703237, 1.526, 17.932631], [6.24217, 1.526, 22.615997], [9.691888, 1.526, 27.285011], [15.426901, -0.0, 14.317306], [3.931512, 0.0, 18.983956], [7.386169, 0.0, 23.665906], [8.185155, 1.526, 14.23344], [11.67499, 1.526, 18.92543], [15.134211, 1.526, 23.61325], [8.842703, -0.0, 18.999103], [12.303766, 0.0, 23.693244], [9.933801, 0.0, 0.023598], [16.031868, 1.526, 19.000504], [19.483731, 1.526, 23.681864], [2.150694, 1.526, 0.024958], [10.426427, 0.0, 16.053096], [13.903716, 0.0, 20.748011], [17.362592, -0.0, 25.4407], [17.790992, 1.526, 16.156599], [6.311426, 1.526, 20.837845], [9.769605, 1.526, 25.511797], [13.799932, -0.0, 17.216256], [17.251236, 0.0, 21.882954], [5.784751, 0.0, 26.569522], [6.480672, 1.526, 17.107349], [9.94494, 1.526, 21.816146], [13.418965, 1.526, 26.509773]]}}, "run_times": ["r²SCAN relaxation of a strained layer in the DFT code, 2 runs (20 atoms): 37 to 60 s each on 16 vCPUs (Intel Xeon).", "r²SCAN bands and permittivity of a strained layer in the DFT code, 2 runs (20 atoms): 42 to 65 s each on 16 vCPUs (AMD EPYC, Intel Xeon).", "r²SCAN, HSE06, dielectric-dependent hybrid and spin–orbit levels of a strained layer in the DFT code, 2 runs (20 atoms): 41 to 50 s each on 16 vCPUs (AMD EPYC).", "r²SCAN relaxation of the superlattice (120 atoms): 66 s on 16 vCPUs (AMD EPYC)."]}